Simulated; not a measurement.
{"material": "amorphous Nd₂Zn₂O₅ on Si", "family": "amorphous insulators on silicon, germanium and other cubic channels", "design": {"channel": "Si", "host": "Nd", "guest": "Zn", "share": 0.5, "nitrogen": 0}, "what": "band alignment of amorphous Nd₂Zn₂O₅ and Si(001), as the mean of 10 stacks", "method": "A stack is periodic, with two abrupt interfaces on Si(001), and has no native oxide, interlayer, hydrogen or fixed charge. The insulator has just enough extra anions to take the electrons of the faces' cut bonds. The insulator was melted and quenched between the faces by the learned potential PET-MAD, with every mass set to 25 u, under restraints that keep the channel whole, its back bonds free of anions, the anions apart and the film unpolarised. Then r²SCAN relaxed it for up to about eight steps at one k-point, with the channel's inner planes held, and lined up the two sides by the potentials at their atoms. The insulator's edges are medians over 6 cells of the glass alone, which PET-MAD quenched and r²SCAN relaxed. They are from PBE0 with 1/ε∞ of exact exchange, in one snapshot of PET-MAD's zero-point and 300 K vibrations. The channel's edges are HSE06's at r²SCAN's lattice, with the valence edge raised as spin–orbit coupling raises r²SCAN's. The code is our DFT code, but for the channel's lattice and spin–orbit shift and the glass's ε∞, which are VASP's. The optical permittivity is from r²SCAN in VASP.", "check_against_measurements": {"summary": "This method failed its check, against internal photoemission from one group on 12 channels and photoemission from seven groups on silicon. Between channels, a change in the insulator's conduction edge over the channel's valence edge was 0.68 eV off (root mean square), where 0.5 was allowed and predicting no change gives 0.70. A change of insulator was 0.69 eV off for electrons, against 0.64, and 0.87 for holes, against 0.92. Without silica, both were about twice as far off as predicting no change. Against internal photoemission, the conduction edges of insulators other than silica lay 0.5 eV too low on silicon, on average, and 0.5 eV too high on germanium. Barriers for holes were 0.7 eV too high on average, and Al₂O₃'s and HfO₂'s on silicon 0.9 to 2.3 eV too high. Nine of the alloy channels weren't compared, SiGe among them. The channel's gap, which the barrier for electrons subtracts, is unchecked, as are the density, the permittivity and the bonds.", "properties": {}}, "known_limit": "Where our DFT code holds a lanthanide's 4f shell in the core, it uses pslibrary's PAW files with an added f projector. That projector was set by agreement with VASP, so a repeat in VASP isn't wholly independent.", "caveats": ["The potential feels no long-range field, and it sets where the ions near the interface end up, and so the interface's dipole. Melting eight pairs again in r²SCAN moved their mean barriers by up to 0.7 eV, and the standard errors leave that out.", "A stack has a gap if r²SCAN gives it over 0.3 eV at its one k-point. The others are averaged in, and the mean is unsound if they are the majority.", "The learned potential treated Nd as La. DFT has Nd with its 4f shell in the core, so the edges leave out any 4f levels.", "By our own rule, a cell is partly crystallised if its cations' strongest Bragg peak is over half a perfect crystal's. Glassy ones have 0.15 to 0.4 of it, and some lie between.", "The hybrid's gaps of these glasses can miss those of real films by about 2 eV either way. Silica's is 9.9 eV against a measured 8.9 (Afanas'ev and Stesmans, 2000)."], "percent_of_stacks_with_a_gap": 70.0, "channel_gap_ev": 1.117, "values": {"electron_barrier_ev": 0.673, "hole_barrier_ev": 2.53, "insulator_gap_ev": 4.32, "density_g_cm3": 6.237, "optical_permittivity": 4.096}, "standard_errors_of_sampling": {"electron_barrier_ev": 0.13, "hole_barrier_ev": 0.125, "insulator_gap_ev": 0.071, "density_g_cm3": 0.036, "optical_permittivity": 0.012}, "standard_deviation_between_stacks_ev": 0.375, "with_the_glass_edges_from": {"r2scan": {"electron_barrier_ev": 0.112, "hole_barrier_ev": 1.541}, "hse06": {"electron_barrier_ev": 0.437, "hole_barrier_ev": 2.297}, "dielectric_dependent_pbe0_at_rest": {"electron_barrier_ev": 0.748, "hole_barrier_ev": 2.65}}, "partly_crystallised_but_counted_with_the_rest": {"stacks": "0 of 10", "cells_of_the_glass": "0 of 6"}, "definitions": "The barrier for holes is the channel's valence edge less the insulator's, and that for electrons is the insulator's conduction edge less the channel's. By our own rule, the glass's valence edge passes over one filled level for every 20 anions, which in oxides usually puts it 0.2 to 0.7 eV under the highest, and with nitrogen can put it further. Its conduction edge passes over up to as many empty levels that are spread over fewer than ten atoms.", "run_times": ["r²SCAN and HSE06 on the channel's crystal in our DFT code (8 atoms): 26 s on 16 vCPUs (Intel Xeon).", "melt, quench and vibrations of the glass with PET-MAD, 6 runs (108 atoms): 2,023 to 2,777 s each on 4 vCPUs (AMD EPYC).", "r²SCAN relaxation of the glass in our DFT code, 6 runs (108 atoms): 214 to 611 s each on 16 vCPUs (AMD EPYC, Intel Xeon).", "levels of the glass in our DFT code, once with HSE06 and twice with dielectric-dependent PBE0, 6 runs (108 atoms): 543 to 643 s each on 16 vCPUs (Intel Xeon).", "melt and quench of the insulator on the channel with PET-MAD, 10 runs (221 atoms): 904 to 1,437 s each on 16 vCPUs (AMD EPYC).", "r²SCAN relaxation of the stack in our DFT code, 10 runs (221 atoms): 202 to 456 s each on 16 vCPUs (AMD EPYC, Intel Xeon)."]}